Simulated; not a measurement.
{"formula": "Ba5Al3F19", "space_group": "I4/m", "property": "elastic stiffness", "method": {"name": "r²SCAN, from the stresses under small strains with the atoms relaxed, at 0 K", "program": "dft", "known_error": "In our tests of r²SCAN on semiconductors and insulators without moments, the bulk modulus was typically 6% from the measured one (167 crystals), and the shear modulus 4%, mostly too high (57)."}, "notes": ["The remaining notes are on the crystal's structure and ground state.", "The gap of a halide in r²SCAN is typically 25 to 35% too narrow, by our tests."], "caution": "Some of these results are doubtful; see the notes after them.", "values": {"bulk_modulus_GPa": null, "shear_modulus_GPa": null, "young_modulus_GPa": null, "poisson_ratio": null, "elastically_stable": null, "elastic_constants_GPa": null, "density_g_per_cm3": 4.72}, "structure": {"cell": {"a": 14.568, "c": 7.481}, "sites": [["Ba", "4d", 0, 0.5, 0.25], ["Ba", "8h", 0.0542, 0.2138, 0], ["Ba", "8h", 0.26, 0.4136, 0], ["Al", "4e", 0, 0, 0.2533], ["Al", "8h", 0.1775, 0.6579, 0], ["F", "2a", 0, 0, 0], ["F", "2b", 0, 0, 0.5], ["F", "8h", 0.0754, 0.3833, 0], ["F", "8h", 0.1232, 0.5471, 0], ["F", "8h", 0.233, 0.2339, 0], ["F", "16i", 0.0497, 0.8884, 0.2413], ["F", "16i", 0.0949, 0.6956, 0.1688], ["F", "16i", 0.114, 0.2432, 0.3338]], "relaxed_in": "r²SCAN", "starting_structure": "a calculated one from the Materials Project"}, "ground_state": {"method": "r²SCAN", "program": "dft", "energy_above_hull_meV_per_atom": 13, "magnetic_order": "none"}, "notes_on_the_results": {"notes": ["A strain of about 1% moves atoms by up to 0.35 Å, too far for the stresses to be taken as linear in it, so there are no reliable elastic constants. The crystal is very soft along that motion, or unstable. Atoms of the site F5, counting that element's sites in the structure's order, move furthest, one of them roughly along c, under the strain ε₃ = −1%, ε₅ = −1.5%, ε₆ = +1.5% (x along a and y in the plane of a and b).", "A linear fit to the stresses all the same gives, in GPa, C₁₁ = 104, C₁₂ = 38.5, C₁₃ = 38.5, C₃₃ = 121, C₄₄ = 20.7, C₆₆ = 25.9, C₁₆ = 0.1 (atoms relaxed under strains of about 1%, x along a and y in the plane of a and b). Hill's mean of those gives a bulk modulus of 62.0 GPa and a shear modulus of 26.8 GPa. These numbers may be far off, and don't count as results."]}, "run_times": {"this_property": ["r²SCAN relaxation in a fixed cell for the elastic constants, 4 runs (54 atoms, 24 k-points): from 48 s (5 steps) to 1.9 min (6 steps) on 16 vCPUs (AMD EPYC), summing to 5.0 min."]}}